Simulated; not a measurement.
{"formula": "Ag6Si2O7", "space_group": "P2_1", "property": "refractive index and optical absorption", "method": {"name": "r²SCAN by independent particles, moved to HSE06's gap, without excitons, local fields, phonons or spin–orbit coupling", "program": "dft", "known_error": "In our tests on 54 crystals with direct gaps over 1.2 eV, it missed the refractive index measured below the gap by 3% on average, while Abbe numbers were about a quarter too high, and absorption near the edge was often only half the measured."}, "notes": ["The onsets share the error of HSE06's gap. In our tests on 80 compounds of Cu or Ag, HSE06 missed the measured gap by 0.35 eV on average, and was usually too narrow.", "The remaining notes are on the crystal's structure and ground state.", "r²SCAN puts Cu's and Ag's filled d levels too high, so such a compound's gap is typically 0.8 to 1.5 eV too narrow, and can close."], "caution": "Some of these results are doubtful; see the notes after them.", "values": {"refractive_index_at_long_wavelengths": 2.13, "electronic_permittivity": 4.53, "refractive_index_at_589_nm": 2.27, "refractive_index_at_589_nm_by_polarisation": {"at 22° from c": 2.25, "along b": 2.25, "at 21° from a": 2.32}, "birefringence_at_long_wavelengths": 0.029, "birefringence_at_589_nm": 0.069, "abbe_number": null, "onset_of_direct_absorption_at_1_per_μm_eV": 2.33, "onset_above_band_gap_eV": 0.83, "onset_of_direct_absorption_at_10_per_μm_eV": 3.39, "direct_absorption_at_589_nm_per_μm": 0.41, "efficiency_of_an_ideal_solar_cell_0.5_μm_thick_by_direct_absorption_percent": 11.1}, "structure": {"cell": {"a": 5.327, "b": 9.839, "c": 15.815, "beta": 90.44}, "sites": [["Ag", "2a", 0.1747, -0.0139, 0.0748], ["Ag", "2a", 0.2729, 0.0109, 0.8037], ["Ag", "2a", 0.2738, 0.0311, 0.2929], ["Ag", "2a", 0.293, 0.24, 0.9835], ["Ag", "2a", 0.2656, 0.2949, 0.6606], ["Ag", "2a", 0.2908, 0.2762, 0.452], ["Ag", "2a", 0.2826, 0.0053, 0.5748], ["Ag", "2a", 0.2933, 0.292, 0.1888], ["Ag", "2a", 0.268, 0.4951, 0.3251], ["Ag", "2a", 0.2737, 0.7963, 0.9165], ["Ag", "2a", 0.2937, 0.8311, 0.4264], ["Ag", "2a", 0.3061, 0.5, 0.8243], ["Si", "2a", 0.2326, 0.7445, 0.6938], ["Si", "2a", 0.2475, 0.5428, 0.0647], ["Si", "2a", 0.2338, 0.5614, 0.5354], ["Si", "2a", 0.2843, 0.7555, 0.1995], ["O", "2a", 0.082, 0.8481, 0.2489], ["O", "2a", 0.1207, 0.4096, 0.5514], ["O", "2a", 0.1441, 0.3871, 0.0773], ["O", "2a", 0.1361, 0.6351, 0.1443], ["O", "2a", 0.139, 0.9029, 0.6857], ["O", "2a", 0.1167, 0.6786, 0.7788], ["O", "2a", 0.1236, 0.6621, 0.6106], ["O", "2a", 0.1331, 0.602, 0.9768], ["O", "2a", 0.137, 0.6204, 0.4453], ["O", "2a", 0.4589, 0.0571, 0.456], ["O", "2a", 0.4466, 0.0445, 0.9329], ["O", "2a", 0.459, 0.2358, 0.3093], ["O", "2a", 0.4415, 0.8457, 0.1297], ["O", "2a", 0.4764, 0.677, 0.2637]], "relaxed_in": "r²SCAN", "starting_structure": "a measured one from the Crystallography Open Database"}, "ground_state": {"method": "r²SCAN", "program": "dft", "energy_above_hull_meV_per_atom": 20, "magnetic_order": "none"}, "notes_on_the_results": {"notes": ["Every transition is moved up by 0.97 eV, which makes the least direct gap 1.81 eV, as in HSE06. The band gap in HSE06 is 1.49 eV, and without phonons nothing is absorbed between the two.", "The transition across r²SCAN's least direct gap, at Γ, is forbidden or nearly so: its Kane energy 2|p|²/m is under 0.01 eV. No transition at that point up to 3.0 eV higher has a mean Kane energy of 1 eV.", "Direct absorption that is under 1 per μm, but can still matter in a thick piece, begins at the least direct gap of 1.81 eV.", "Some polarisation reaches 1 per μm at 2.27 eV, and at 2.37 eV all of them do, a spread of 0.10 eV. The first polarisation lies at 16° from a and the last along b, 90° apart.", "Up to 9 eV, the mean ε₂, smoothed by 0.1 eV, has a peak of 3.5 at 7.0 eV.", "Light of 589 nm lies above the direct gap, so the index there is the real part of a complex one, which we haven't tested and which can change fast with the wavelength. The mean index rises by 0.1294 from 656 to 486 nm, for an Abbe number of 9.9, which doesn't count, since the crystal absorbs at or near those wavelengths.", "Sunlight (AM1.5G) offers 29.2 mA/cm² above the band gap of 1.49 eV, of which a film 500 nm thick on a mirror, with no reflection at its front, absorbs 10.3 by direct transitions. With only the radiative loss of a perfect absorber with that gap, a film's efficiency would be 11.1%. With so indirect a gap a real film also absorbs with a phonon's help, as silicon does, and could be far more efficient. That is as uncertain as the absorption near the edge.", "The shift exceeds the gap that it corrects, so the strength of the absorption near the edge is uncertain.", "The remaining notes are on the crystal's structure and ground state.", "The crystal's relaxation moved far from the starting structure."]}, "run_times": {"this_property": ["HSE06 single point with band energies (60 atoms, 8 k-points, bands at 4 k-points): 2.2 min on 32 vCPUs (Intel Xeon).", "r²SCAN single point with independent-particle optics (60 atoms, 48 k-points, 24-point k-mesh for the optics, 505 bands, k·p interpolation between the k-points): 4.9 min on 16 vCPUs (Intel Xeon).", "r²SCAN single point with independent-particle optics (60 atoms, 48 k-points, 1 k-point for the optics, 76 empty bands): 4.1 min on 16 vCPUs (Intel Xeon).", "Together these used 3.6 vCPU-hours."]}}